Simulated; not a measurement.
{"formula": "Ca2MgAs2", "space_group": "Cmc2_1", "property": "lattice thermal conductivity", "of": {"temperature_K": 600}, "method": {"name": "the phonons' Boltzmann equation with three-phonon, four-phonon and isotope scattering, and wave-like tunnelling between branches, on forces from r²SCAN+rVV10", "program": "The DFT code, phono3py 4.13 and FourPhonon 1.3, with our own scripts for the force constants", "known_error": "In our test of r²SCAN near 300 K on 44 crystals that are bonded in three dimensions, it lay typically 13% above single crystals' measured values and 50% above polycrystals', and one in ten was off by a factor of 2."}, "notes": ["Ca and Mg are ordered here on sites with like surroundings, over which a real sample may mix them at random. The conductivity is the ordered model's. Scattering by disorder is left out, so the disordered alloy's may be several times lower, above all where it mixes unlike masses.", "The conductivity is a mean over directions, for the perfect lattice as it is at 0 K, whether or not that survives to this temperature.", "The force constants were fitted to the forces in 142 randomly displaced supercells, with Born charges found by perturbation theory with r²SCAN.", "The strongest bonds set the cubic forces' share, which says little of a loosely held atom.", "The carriers' medians are weighted by the heat that each mode carries, and that of the free path needn't be the product of the other two. These medians follow whichever modes still carry the heat, so more scattering can raise them.", "Branches are counted from the lowest at each wavevector.", "The phonons' mesh has 810 wavevectors, and a listed mode's share of the heat is that of all its equivalent wavevectors together. The modes nearest Γ also stand for the longer waves that the mesh misses, so their shares, and those of the lowest frequencies, depend on the mesh.", "Tunnelling between branches is in the conductivity, and is left out of the shares of the heat and of the medians.", "An element's sites are numbered in the order in which the structure lists them.", "Wavevectors q are in the reciprocal axes of the conventional cell. After ≡ comes the shortest equivalent one.", "The remaining notes are on the crystal's structure and ground state.", "The gap in r²SCAN+rVV10 is typically 20 to 30% too narrow, by our tests."], "structure": {"cell": {"a": 4.284, "b": 16.198, "c": 7.205}, "sites": [["Ca", "4a", 0, 0.0345, 0], ["Ca", "4a", 0, 0.2013, 0.3364], ["Mg", "4a", 0, 0.4022, 0.157], ["As", "4a", 0, 0.1767, 0.7513], ["As", "4a", 0, 0.4383, 0.7918]], "relaxed_in": "r²SCAN+rVV10", "starting_structure": "a calculated one, made by putting other elements into a structure from the Materials Project or the Crystallography Open Database and relaxing it with the learned potential PET-OMat"}, "values": {"conductivity_W_per_m_K": 1.6, "conductivity_by_axis_W_per_m_K": {"a": 2.1, "b": 1.3, "c": 1.5}, "isotopically_pure_conductivity_W_per_m_K": 1.7, "conductivity_in_100_nm_grains_W_per_m_K": 1.4, "conductivity_by_axis_within_one_100_nm_grain_W_per_m_K": {"a": 1.7, "b": 1.0, "c": 1.3}, "frequency_below_which_heat_is_carried_in_100_nm_grains_cm-1": {"50%": 63, "90%": 135}, "percent_of_heat_by_the_lowest_three_branches_in_100_nm_grains": 68, "lattice_thermal_diffusivity_mm2_per_s": 1.0, "isochoric_heat_capacity_MJ_per_m3_K": 1.63, "heat_carriers": {"median_free_path_nm": 12, "median_speed_km_per_s": 2.6, "median_lifetime_ps": 4.3, "percent_of_heat_capacity_that_carries_half_the_heat": 1.0}, "frequency_below_which_heat_is_carried_cm-1": {"50%": 53, "90%": 127}, "percent_of_heat_by_frequency_cm-1": {"0 to 20": 8, "20 to 40": 26, "40 to 60": 22, "60 to 80": 14, "80 to 100": 10, "100 to 120": 7, "120 to 140": 5, "140 to 160": 2, "160 to 180": 1, "over 180": 4}, "percent_of_heat_by_branch": {"1": 26, "2": 22, "3": 26, "4": 4, "5": 4, "6": 5, "7 to 30": 14}, "modes_that_carry_the_most_heat": [{"branch": 1, "at": "q = (0, 1/3, 0)", "equivalent_wavevectors": 2, "frequency_cm-1": 20, "speed_km_per_s": 2.9, "lifetime_ps": 48, "percent_of_heat": 2.6}, {"branch": 3, "at": "q = (1/15, 0, 0)", "equivalent_wavevectors": 2, "frequency_cm-1": 30, "speed_km_per_s": 5.6, "lifetime_ps": 18, "percent_of_heat": 2.6}, {"branch": 3, "at": "q = (0, 1/3, 1/9)", "equivalent_wavevectors": 4, "frequency_cm-1": 42, "speed_km_per_s": 4.7, "lifetime_ps": 12, "percent_of_heat": 2.5}, {"branch": 1, "at": "q = (1/15, 0, 1/9)", "equivalent_wavevectors": 4, "frequency_cm-1": 20, "speed_km_per_s": 2.6, "lifetime_ps": 42, "percent_of_heat": 2.3}, {"branch": 1, "at": "q = (0, 0, 1/9)", "equivalent_wavevectors": 2, "frequency_cm-1": 15, "speed_km_per_s": 2.9, "lifetime_ps": 56, "percent_of_heat": 2.1}, {"branch": 3, "at": "q = (0, 0, 1/9)", "equivalent_wavevectors": 2, "frequency_cm-1": 21, "speed_km_per_s": 3.9, "lifetime_ps": 30, "percent_of_heat": 2.1}, {"branch": 3, "at": "q = (0, 1/3, 0)", "equivalent_wavevectors": 2, "frequency_cm-1": 34, "speed_km_per_s": 4.9, "lifetime_ps": 13, "percent_of_heat": 2.0}, {"branch": 2, "at": "q = (1/15, 1/3, 1/9)", "equivalent_wavevectors": 8, "frequency_cm-1": 31, "speed_km_per_s": 3.0, "lifetime_ps": 13, "percent_of_heat": 2.0}], "heat_capacity_weighted_anharmonic_linewidth_percent_of_frequency": 3.2, "cubic_forces_at_classical_thermal_displacements_percent_of_harmonic": 24, "four_phonon_percent_of_heat_carrying_phonons_scattering": 9, "tunnelling_percent_of_conductivity": 13}, "ground_state": {"method": "r²SCAN+rVV10", "program": "dft", "energy_above_hull_meV_per_atom": 0, "magnetic_order": "none"}, "notes_on_the_results": {"notes": ["The conductivity would be 10% higher without four-phonon scattering, and 1% lower in the relaxation-time approximation.", "Our own correction for the longest sound waves, which phono3py's mesh samples poorly, gives 11% of the conductivity.", "The grains' walls are taken to scatter every phonon. The conductivity in grains includes 0.21 W/(m K) of tunnelling, which was calculated again with the walls' scattering added to the modes' widths. The values by axis within one grain include tunnelling.", "Tunnelling isn't calculated again for the mean values without four-phonon scattering and with one isotope of each element, but is held at 0.21 W/(m K).", "By the fitted force constants, the lowest optical mode at Γ is 93 cm⁻¹, moving the atoms mostly along b, with 77% of its kinetic energy on As (40% on As1 and 38% on As2) and 18% on Ca (12% on Ca2); and the lowest mode of the waves that double the cell, at q = (1, 0, 1/2) ≡ (0, 1, 1/2), is 42 cm⁻¹, with 55% of its kinetic energy on As (41% on As1 and 14% on As2) and 38% on Ca (27% on Ca2 and 11% on Ca1). A mode can be low because its atoms are heavy, so these shares needn't show which atom is held most loosely.", "A separate calculation of its harmonic spectrum, by frozen waves, found no imaginary mode at its own wavevectors."]}, "run_times": {"this_property": ["Drawing of randomly displaced supercells: 1 s on 4 vCPUs (AMD EPYC).", "r²SCAN+rVV10 single point, 110 runs: from 7 s (50 atoms, 4 k-points) to 43 s (50 atoms, 24 k-points) on 16 vCPUs (AMD EPYC), summing to 24 min.", "r²SCAN+rVV10 single point, 36 runs: from 18 s to 28 s (both of those: 30 atoms, 8 k-points) on 4 vCPUs (AMD EPYC), summing to 14 min.", "r²SCAN DFPT permittivity and Born charges with their ground state (10 atoms, 60 k-points, further k-points of its own for the field's response): 27 s on 16 vCPUs (AMD EPYC).", "phono3py and FourPhonon, phonon Boltzmann transport with three-phonon scattering and randomly sampled four-phonon processes, after a fit of force constants to given forces (10 atoms, 810 three-phonon q-points): 2.6 min on 16 vCPUs (AMD EPYC).", "Together these used 8.1 vCPU-hours."]}}